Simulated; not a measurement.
{"material": "amorphous Ca₀.₉Al₀.₁O₁.₀₅ on GaAs", "family": "amorphous insulators on silicon, germanium and other cubic channels", "design": {"channel": "GaAs", "host": "Ca", "guest": "Al", "share": 0.1, "nitrogen": 0}, "what": "one cell of amorphous Ca₀.₉Al₀.₁O₁.₀₅", "formula": "Al6Ca49O58", "method": "Quenched from the melt with the learned potential PET-MAD, which also gave the vibrations, and relaxed with its cell in r²SCAN (our DFT code). The gap with vibrations is from one snapshot, so its difference from the gap at rest is noisy. A gap is at Γ. It passes over one filled level for every 20 anions, and up to as many empty ones that are spread over fewer than ten atoms. The optical permittivity is from r²SCAN in VASP.", "check_against_measurements": {"summary": "This method failed its check, against internal photoemission from one group on 12 channels and photoemission from seven groups on silicon. Between channels, a change in the insulator's conduction edge over the channel's valence edge was 0.68 eV off (root mean square), where 0.5 was allowed and predicting no change gives 0.70. A change of insulator was 0.69 eV off for electrons, against 0.64, and 0.87 for holes, against 0.92. Without silica, both were about twice as far off as predicting no change. Against internal photoemission, the conduction edges of insulators other than silica lay 0.5 eV too low on silicon, on average, and 0.5 eV too high on germanium. Barriers for holes were 0.7 eV too high on average, and Al₂O₃'s and HfO₂'s on silicon 0.9 to 2.3 eV too high. Nine of the alloy channels weren't compared, SiGe among them. The channel's gap, which the barrier for electrons subtracts, is unchecked, as are the density, the permittivity and the bonds.", "properties": {}}, "caveats": ["By our own rule, a cell is partly crystallised if its cations' strongest Bragg peak is over half a perfect crystal's. Glassy ones have 0.15 to 0.4 of it, and some lie between.", "The hybrid's gaps of these glasses can miss those of real films by about 2 eV either way. Silica's is 9.9 eV against a measured 8.9 (Afanas'ev and Stesmans, 2000)."], "quench_ps": 14.1, "partly_crystallised": false, "gap_ev": {"r2scan": 3.109, "hse06": 4.053, "dielectric_dependent_pbe0": 5.339, "dielectric_dependent_pbe0_with_vibrations": 5.338}, "cations": {"Al": {"anions_around": 4.0, "median_bond_angstrom": 1.771}, "Ca": {"anions_around": 5.163, "median_bond_angstrom": 2.342}}, "largest_force_left_ev_angstrom": 0.043, "structure_from_learned_potential": {"lattice_angstrom": [[12.237, 0.0, 0.0], [0.0, 12.237, 0.0], [0.0, 0.0, 12.237]], "sites_fractional": [["Ca", 0.7198, 0.9013, 0.9396], ["Ca", 0.5182, 0.5408, 0.5798], ["Ca", 0.3823, 0.2899, 0.6295], ["Al", 0.3088, 0.2058, 0.1731], ["Ca", 0.998, 0.2357, 0.2401], ["O", 0.4216, 0.7478, 0.1742], ["O", 0.1615, 0.4524, 0.7033], ["O", 0.9828, 0.031, 0.2317], ["Ca", 0.7608, 0.7436, 0.6946], ["Ca", 0.8064, 0.604, 0.8993], ["O", 0.0201, 0.4236, 0.1604], ["O", 0.6206, 0.1029, 0.2268], ["Ca", 0.16, 0.3804, 0.5177], ["O", 0.9336, 0.1233, 0.5422], ["O", 0.8793, 0.2338, 0.0869], ["O", 0.6049, 0.3887, 0.4236], ["O", 0.2122, 0.5485, 0.978], ["O", 0.6315, 0.4292, 0.6641], ["O", 0.3595, 0.826, 0.9045], ["Al", 0.1357, 0.0129, 0.839], ["O", 0.9339, 0.2616, 0.8296], ["Ca", 0.4321, 0.3713, 0.3656], ["Al", 0.1409, 0.7753, 0.1962], ["Ca", 0.5053, 0.9796, 0.5642], ["Ca", 0.5041, 0.4216, 0.0969], ["Ca", 0.7569, 0.7453, 0.4275], ["Ca", 0.8017, 0.0827, 0.1486], ["O", 0.8436, 0.5677, 0.7104], ["Ca", 0.2756, 0.5742, 0.3624], ["Ca", 0.1177, 0.0949, 0.563], ["O", 0.3624, 0.3041, 0.0823], ["Ca", 0.0738, 0.7305, 0.4679], ["Ca", 0.9789, 0.857, 0.9468], ["O", 0.6645, 0.4081, 0.1814], ["O", 0.6622, 0.7118, 0.2511], ["O", 0.8126, 0.895, 0.3141], ["O", 0.9951, 0.6709, 0.8866], ["Ca", 0.9258, 0.9652, 0.4468], ["O", 0.1168, 0.5479, 0.4502], ["Ca", 0.2435, 0.8419, 0.6213], ["O", 0.4105, 0.5684, 0.7328], ["Ca", 0.4825, 0.701, 0.8404], ["O", 0.0094, 0.7919, 0.2631], ["Ca", 0.8794, 0.1008, 0.7283], ["Ca", 0.6815, 0.2686, 0.2935], ["O", 0.7229, 0.2043, 0.7412], ["O", 0.2914, 0.7213, 0.4767], ["O", 0.1237, 0.7057, 0.6529], ["O", 0.8528, 0.9016, 0.7966], ["Ca", 0.0435, 0.5984, 0.0543], ["Ca", 0.9978, 0.8548, 0.6833], ["O", 0.1179, 0.786, 0.0553], ["Ca", 0.5621, 0.4501, 0.8312], ["O", 0.7314, 0.4206, 0.9142], ["O", 0.218, 0.2342, 0.6073], ["O", 0.5115, 0.1576, 0.5939], ["Ca", 0.9914, 0.4852, 0.3348], ["Ca", 0.0242, 0.5776, 0.7338], ["O", 0.8574, 0.8802, 0.093], ["Ca", 0.3659, 0.8119, 0.3356], ["O", 0.8384, 0.2119, 0.3469], ["O", 0.857, 0.5937, 0.0717], ["Ca", 0.1844, 0.385, 0.0764], ["O", 0.3627, 0.0761, 0.1295], ["O", 0.4848, 0.5665, 0.9825], ["Ca", 0.5518, 0.069, 0.0525], ["Ca", 0.3346, 0.6083, 0.1079], ["O", 0.8804, 0.8071, 0.5456], ["Ca", 0.0294, 0.2075, 0.9794], ["Ca", 0.2908, 0.4515, 0.8433], ["Ca", 0.5555, 0.16, 0.7758], ["O", 0.0741, 0.0307, 0.9685], ["O", 0.0643, 0.0833, 0.7371], ["O", 0.4807, 0.0369, 0.8849], ["Ca", 0.7757, 0.2363, 0.9267], ["O", 0.8393, 0.3399, 0.5552], ["O", 0.1817, 0.6403, 0.2208], ["Al", 0.9073, 0.2472, 0.4689], ["Ca", 0.1456, 0.0189, 0.1394], ["Ca", 0.8273, 0.418, 0.0939], ["Ca", 0.5768, 0.7068, 0.0872], ["O", 0.1839, 0.2986, 0.913], ["O", 0.407, 0.904, 0.6924], ["O", 0.6657, 0.728, 0.8648], ["Ca", 0.6323, 0.8974, 0.2538], ["O", 0.1283, 0.8749, 0.8073], ["O", 0.4191, 0.503, 0.2437], ["O", 0.0994, 0.9158, 0.5266], ["O", 0.4951, 0.9302, 0.391], ["O", 0.5762, 0.8916, 0.0767], ["O", 0.1652, 0.2051, 0.15], ["Ca", 0.3347, 0.1938, 0.9266], ["Al", 0.381, 0.9498, 0.827], ["Al", 0.9236, 0.9021, 0.2192], ["Ca", 0.4564, 0.0805, 0.3018], ["O", 0.4368, 0.306, 0.8144], ["O", 0.352, 0.2233, 0.3078], ["O", 0.6548, 0.6642, 0.5533], ["O", 0.2735, 0.0458, 0.8357], ["O", 0.8283, 0.5787, 0.3661], ["O", 0.0271, 0.3093, 0.4131], ["Ca", 0.8371, 0.6968, 0.2073], ["Ca", 0.6605, 0.2761, 0.5699], ["O", 0.3484, 0.4477, 0.5067], ["Ca", 0.7743, 0.5146, 0.544], ["Ca", 0.6423, 0.5351, 0.3078], ["Ca", 0.3754, 0.8889, 0.079], ["Ca", 0.8104, 0.378, 0.7424], ["Ca", 0.1885, 0.7291, 0.8918], ["Ca", 0.1047, 0.2763, 0.7517], ["Ca", 0.2595, 0.5848, 0.6117], ["O", 0.7151, 0.0805, 0.984], ["O", 0.2322, 0.8819, 0.2286]]}, "structure_after_r2scan": {"lattice_angstrom": [[11.68, 0.07, 0.19], [0.07, 12.627, 0.054], [0.19, 0.054, 12.099]], "sites_fractional": [["Ca", 0.6535, 0.9237, 0.8832], ["Ca", 0.5366, 0.5259, 0.5611], ["Ca", 0.4042, 0.3087, 0.6143], ["Al", 0.3437, 0.1776, 0.185], ["Ca", 0.0092, 0.2291, 0.2532], ["O", 0.4214, 0.7342, 0.1692], ["O", 0.1476, 0.4693, 0.6929], ["O", 0.9939, 0.0274, 0.2627], ["Ca", 0.7514, 0.7283, 0.6933], ["Ca", 0.7772, 0.5932, 0.8972], ["O", 0.0289, 0.3936, 0.1434], ["O", 0.6334, 0.077, 0.2428], ["Ca", 0.1724, 0.3867, 0.5167], ["O", 0.9765, 0.1577, 0.5769], ["O", 0.8609, 0.2262, 0.1209], ["O", 0.6293, 0.4262, 0.426], ["O", 0.2199, 0.5915, 0.9398], ["O", 0.6044, 0.3783, 0.6612], ["O", 0.3567, 0.8286, 0.8785], ["Al", 0.1097, 0.0249, 0.8928], ["O", 0.9264, 0.332, 0.8859], ["Ca", 0.4642, 0.3813, 0.333], ["Al", 0.117, 0.7497, 0.1805], ["Ca", 0.4769, 0.0014, 0.611], ["Ca", 0.5259, 0.3977, 0.0643], ["Ca", 0.7766, 0.74, 0.4254], ["Ca", 0.8589, 0.053, 0.096], ["O", 0.8066, 0.5495, 0.7223], ["Ca", 0.2839, 0.5769, 0.3406], ["Ca", 0.1558, 0.0934, 0.626], ["O", 0.4255, 0.2309, 0.0698], ["Ca", 0.068, 0.719, 0.4563], ["Ca", 0.9257, 0.8301, 0.9488], ["O", 0.6594, 0.3872, 0.1871], ["O", 0.6849, 0.7165, 0.2449], ["O", 0.8205, 0.9057, 0.3688], ["O", 0.959, 0.6788, 0.8552], ["Ca", 0.9326, 0.0312, 0.4509], ["O", 0.1253, 0.5484, 0.4501], ["Ca", 0.2506, 0.86, 0.5633], ["O", 0.4167, 0.5629, 0.7176], ["Ca", 0.4688, 0.6854, 0.8404], ["O", 0.0109, 0.7857, 0.2865], ["Ca", 0.8881, 0.0795, 0.7356], ["Ca", 0.7229, 0.2315, 0.2579], ["O", 0.7518, 0.1955, 0.7512], ["O", 0.2744, 0.7268, 0.4395], ["O", 0.1514, 0.7265, 0.6671], ["O", 0.8164, 0.9064, 0.754], ["Ca", 0.0393, 0.5734, 0.0091], ["Ca", 0.9923, 0.841, 0.6817], ["O", 0.0402, 0.7432, 0.0601], ["Ca", 0.5425, 0.4485, 0.8166], ["O", 0.6808, 0.3879, 0.9285], ["O", 0.2275, 0.2532, 0.6285], ["O", 0.5273, 0.1649, 0.5634], ["Ca", 0.0211, 0.4908, 0.3092], ["Ca", 0.0023, 0.5925, 0.6999], ["O", 0.8524, 0.8798, 0.1408], ["Ca", 0.3546, 0.8345, 0.3143], ["O", 0.84, 0.2061, 0.4001], ["O", 0.8403, 0.5742, 0.0656], ["Ca", 0.2194, 0.3776, 0.1139], ["O", 0.3693, 0.0376, 0.1833], ["O", 0.4938, 0.5631, 0.976], ["Ca", 0.5521, 0.074, 0.0795], ["Ca", 0.3341, 0.6052, 0.0854], ["O", 0.9091, 0.7099, 0.5711], ["Ca", 0.0365, 0.2478, 0.0047], ["Ca", 0.2776, 0.464, 0.8276], ["Ca", 0.5686, 0.1914, 0.7538], ["O", 0.0339, 0.0583, 0.0157], ["O", 0.0735, 0.1257, 0.7994], ["O", 0.4915, 0.0209, 0.8126], ["Ca", 0.77, 0.2286, 0.9326], ["O", 0.8642, 0.3626, 0.5709], ["O", 0.1556, 0.6148, 0.2046], ["Al", 0.9352, 0.266, 0.4927], ["Ca", 0.1593, 0.0201, 0.1526], ["Ca", 0.8279, 0.4022, 0.0737], ["Ca", 0.5885, 0.7118, 0.0808], ["O", 0.1915, 0.3308, 0.9309], ["O", 0.3035, 0.9762, 0.6912], ["O", 0.6541, 0.7335, 0.8691], ["Ca", 0.6744, 0.8977, 0.2293], ["O", 0.068, 0.902, 0.8454], ["O", 0.3692, 0.4623, 0.1953], ["O", 0.0746, 0.9368, 0.5426], ["O", 0.4115, 0.941, 0.4554], ["O", 0.5703, 0.8938, 0.0629], ["O", 0.1945, 0.202, 0.1617], ["Ca", 0.3233, 0.2052, 0.9152], ["Al", 0.3528, 0.96, 0.8256], ["Al", 0.9286, 0.9016, 0.264], ["Ca", 0.4796, 0.0844, 0.3661], ["O", 0.4241, 0.3114, 0.8075], ["O", 0.3917, 0.2263, 0.3095], ["O", 0.6607, 0.6599, 0.5461], ["O", 0.2604, 0.0269, 0.9249], ["O", 0.8591, 0.5813, 0.3492], ["O", 0.0408, 0.3227, 0.4031], ["Ca", 0.869, 0.6936, 0.187], ["Ca", 0.6852, 0.2832, 0.5288], ["O", 0.3637, 0.4564, 0.4826], ["Ca", 0.8075, 0.5296, 0.5321], ["Ca", 0.6889, 0.5327, 0.2877], ["Ca", 0.3757, 0.8804, 0.0661], ["Ca", 0.7952, 0.3737, 0.7475], ["Ca", 0.1712, 0.7472, 0.8582], ["Ca", 0.087, 0.3062, 0.7622], ["Ca", 0.2642, 0.5957, 0.5964], ["O", 0.719, 0.0665, 0.9746], ["O", 0.2155, 0.8518, 0.179]]}, "run_times": ["r²SCAN and HSE06 on the channel's crystal in our DFT code (8 atoms): 46 s on 16 vCPUs (Intel Xeon).", "melt, quench and vibrations of the glass with PET-MAD, 6 runs (113 atoms): 914 to 3,038 s each on 4 vCPUs (AMD EPYC, Intel Xeon).", "r²SCAN relaxation of the glass in our DFT code, 6 runs (113 atoms): 83 to 1,224 s each on 16 vCPUs (AMD EPYC, Intel Xeon).", "levels of the glass in our DFT code, once with HSE06 and twice with dielectric-dependent PBE0, 6 runs (113 atoms): 298 to 519 s each on 16 vCPUs (AMD EPYC, Intel Xeon).", "melt and quench of the insulator on the channel with PET-MAD, 10 runs (254 atoms): 912 to 3,707 s each on 16 vCPUs (AMD EPYC).", "r²SCAN relaxation of the stack in our DFT code, 10 runs (254 atoms): 466 to 1,104 s each on 16 vCPUs (AMD EPYC, Intel Xeon)."]}